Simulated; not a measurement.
{"formula": "Sc3MoO7", "space_group": "C222_1", "property": "surface energy and band edges", "of": {"face": "(0 0 1)", "terminations": ["half a plane of O, with O at 0.10 Å and ScMo at 0.31 Å beneath it as cut", "half a plane of O, with Sc2O3 at 1.45 Å beneath it as cut"]}, "method": {"name": "r²SCAN+U (U = 2.7 eV on Mo) on a slab", "program": "dft"}, "notes": ["Those differ slightly, which adds to the error of any difference between the runs, and can by itself fail a check.", "The cut leaves half of one plane on each side, and a face that ends in a whole plane can have very different values.", "The cut breaks 18.2 Sc–O (2.09 to 2.89 Å) and 4.2 Mo–O (1.88 to 1.96 Å) bonds per nm², for the two new faces together.", "The slab's two sides differ, so its energy and stress are their means, and any pair of numbers is in the order of the terminations.", "With a U, the d or f electrons at a face may have several states, and no other was sought.", "The slab is bare and stoichiometric. A learned potential (PET-OMat) chose its cut.", "The remaining notes are on the crystal's structure and ground state.", "The gap in r²SCAN+U may be too narrow, but a U on Mo or W can also open a gap in a crystal that is really a metal.", "r²SCAN+U can choose the wrong magnetic order, or give one to a crystal that really has none.", "A U can give moments to a compound with one d electron that really has none, as it does the metal SrVO₃, and VO₂, whose ions really pair."], "caution": "Some of these results are doubtful; see the notes after them.", "structure": {"cell": {"a": 7.177, "b": 9.969, "c": 7.013}, "sites": [["Sc", "4a", 0.0437, 0, 0], ["Sc", "8c", 0.2298, 0.2653, 0.7571], ["Mo", "4a", 0.5055, 0, 0], ["O", "4b", 0, 0.1299, 0.25], ["O", "4b", 0, 0.5872, 0.25], ["O", "4b", 0, 0.8596, 0.25], ["O", "8c", 0.188, 0.3685, 0.0436], ["O", "8c", 0.2114, 0.3763, 0.4702]], "relaxed_in": "r²SCAN+U (U = 2.7 eV on Mo)", "starting_structure": "a calculated one from the Alexandria database", "slab": {"atoms": 132, "thickness_A": 21.0, "surface_cell": {"a": 7.18, "b": 9.97, "gamma": 90.0}}}, "values": {"mean_surface_energy_J_per_m2": null, "ionisation_energy_eV": null, "electron_affinity_eV": null}, "ground_state": {"method": "r²SCAN+U", "program": "dft", "energy_above_hull_meV_per_atom": 78, "magnetic_order": "ferromagnetic", "kind_of_order_is_decided_in_this_method": false}, "notes_on_the_results": {"notes": ["As cut, the slab has an electric field inside, from a polar cut or from charge that passes between its sides, and it wasn't relaxed. Another termination of this face needn't have one. Such a field tilts a slab's levels, and makes its energy depend on its thickness. So its figures are unreliable, and none is given as a value.", "The remaining notes are on the crystal's structure and ground state.", "The magnetic order is undecided, since the lowest states are too close to rank with confidence.", "The gap depends on the order: in r²SCAN+U and on the same k-points, another state, with opposed spins and no net moment, has a gap that is 0.27 eV wider."], "on_the_method": {"known_error": "None applies, since it gives no value."}}, "run_times": {"this_property": ["The learned potential PET-OMat, first guess at the structure, which DFT may not use (22 atoms): 14 s on 4 vCPUs (Intel Xeon).", "The learned potential PET-OMat, screening and relaxations of candidate slabs, 4 runs: from 4.0 min (at most 200 atoms, 2 faces) to 12 min (at most 96 atoms, 12 faces) on 16 vCPUs, summing to 28 min.", "r²SCAN+U relaxation in a fixed cell, 9 runs (spin-polarised): from 28 s (22 atoms, 54 k-points, 5 steps) to 6.3 min (88 atoms, 6 k-points, cell with vacuum, 15 steps) on 16 vCPUs (AMD EPYC), summing to 21 min.", "r²SCAN+U single point, 3 runs (22 atoms, spin-polarised): from 37 s (54 k-points) to 45 s (60 k-points) on 4 vCPUs (AMD EPYC), summing to 2.0 min.", "r²SCAN+U single point, 12 runs (spin-polarised): from 24 s (44 atoms, 36 k-points) to 3.6 min (88 atoms, 12 k-points, cell with vacuum) on 16 vCPUs, summing to 17 min.", "r²SCAN+U single point with band energies, 2 runs (66 atoms, bands at 20 k-points, spin-polarised, cell with vacuum): 2.0 min (16 k-points) and 2.6 min (20 k-points) on 16 vCPUs (AMD EPYC).", "r²SCAN+U single point with band energies (22 atoms, 32 k-points, bands at 1 k-point, spin-polarised): 23 s on 4 vCPUs (AMD EPYC).", "HSE06 single point with band energies (22 atoms, 32 k-points, bands at 1 k-point, spin-polarised): 92 s on 16 vCPUs (AMD EPYC).", "PBEsol+U single point, 2 runs (22 atoms, 8 k-points, spin-polarised): 9 to 10 s each on 4 vCPUs (Intel Xeon).", "PBEsol+U search for the lowest filling of the orbitals (22 atoms, 8 k-points, spin-polarised, light settings): 67 s on 4 vCPUs (Intel Xeon).", "HSE06 single point with band energies (22 atoms, 32 k-points, bands at 1 k-point, spin-polarised): 2.6 min on 16 vCPUs (AMD EPYC).", "HSE06 single point (44 atoms, 9 k-points, spin-polarised, cell with vacuum): 38 min on 16 vCPUs (AMD EPYC).", "r²SCAN+U single point, 2 runs (132 atoms, spin-polarised, cell with vacuum): 40 min (9 k-points) and 3.7 h (48 k-points) on 32 vCPUs.", "Together these used 171 vCPU-hours.", "These runs were for 4 cuts of its faces together."]}}